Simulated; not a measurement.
{"formula": "NiAl", "space_group": "Pm-3m", "property": "the elastic constants, and the bulk, shear and Young's moduli", "method": {"name": "small strains, starting from the crystal as relaxed in PBEsol", "program": "our DFT code", "run_in": "PBEsol", "as_run": ["Our DFT code strained the relaxed crystal, in PBEsol."], "in_general": "The cell is strained slightly along each independent direction, its atoms are relaxed, and the elastic constants are read from the stresses, in the ground state's own method and magnetic order. The moduli are Hill's means for a dense polycrystal at 0 K. They say how a perfect crystal gives at first, and nothing of when it yields or breaks. Our DFT code, VASP or ABINIT gives the forces and stresses, and our own scripts fit the constants to them. Outside our DFT code they also relax the atoms, and they correct VASP's stress for its cutoff."}, "notes": ["Our DFT code strained the relaxed crystal, in PBEsol."], "caution": "Some of these results are doubtful; see the notes after them.", "structure": {"cell": {"a": 2.862}, "sites": [["Ni", "1a", 0, 0, 0], ["Al", "1b", 0.5, 0.5, 0.5]], "relaxed_in": "PBEsol", "starting_structure": "a measured one from the Crystallography Open Database"}, "values": {"bulk_modulus_in_GPa": 174, "shear_modulus_in_GPa": 80, "Young's_modulus_in_GPa": 207}, "notes_on_the_results": {"notes": ["Elastic constants in GPa (atoms relaxed under strains of about 2%): C₁₁ = 227, C₁₂ = 148, C₄₄ = 128.", "A polycrystal, by Hill's mean: bulk modulus 174 GPa, shear modulus 79.6 GPa, Young's modulus 207 GPa, Poisson's ratio 0.30. The crystal is so anisotropic that the mean is only a rough guide, since Reuss's and Voigt's bounds put the shear modulus between 67.0 and 92.2 GPa."]}, "run_times": {"this_calculation": ["Our DFT code, PBEsol relaxation in a fixed cell for the elastic constants, 2 runs (2 atoms, 28×28×28 k-mesh, 1 step): 4 to 8 s each on 16 vCPUs."]}}